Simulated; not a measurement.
{"formula": "K2Ga2O(BO3)2", "space_group": "P321", "property": "spin–orbit splittings at the band edges", "method": {"name": "r²SCAN with spin–orbit coupling", "program": "dft", "known_error": "In our tests on 11 semiconductors with no atom heavier than tellurium, r²SCAN's split-off energies were typically 5% under the measured ones (in Carrier and Wei, arXiv:cond-mat/0403409), while its gaps are usually too narrow, and its spin splittings have had only one test against measurement (Sakano et al., arXiv:1205.3005)."}, "notes": ["The bands, and so the gap, were made self-consistent with spin–orbit coupling, with no atom moved.", "Coordinates of k are in the reciprocal axes of the conventional cell.", "The remaining notes are on the crystal's structure and ground state.", "The gap in r²SCAN is typically 20 to 30% too narrow, by our tests."], "structure": {"cell": {"a": 8.569, "c": 8.721}, "sites": [["K", "3e", 0.3518, 0, 0], ["K", "3f", 0.3208, 0, 0.5], ["Ga", "2c", 0, 0, 0.2054], ["Ga", "2d", "1/3", "2/3", 0.2723], ["Ga", "2d", "1/3", "2/3", 0.6849], ["B", "6g", -0.0002, 0.6647, 0.7571], ["O", "1a", 0, 0, 0], ["O", "2d", "1/3", "2/3", 0.4785], ["O", "6g", 0.0741, 0.8446, 0.7229], ["O", "6g", 0.1022, 0.5824, 0.7531], ["O", "6g", 0.1792, 0.7425, 0.2029]], "relaxed_in": "r²SCAN", "starting_structure": "a measured one from the Crystallography Open Database"}, "values": {"r²SCAN_gap_without_the_coupling_eV": 4.52, "r²SCAN_gap_with_the_coupling_eV": 4.51, "valence_top_at": "near k = (0, 0, 0.17)", "conduction_bottom_at": "Γ", "valence_spin_splitting_meV": 8, "valence_spin_splitting_coefficient_α_eV_Å": 0.1, "conduction_spin_splitting_meV": 0, "conduction_spin_splitting_coefficient_α_eV_Å": "under 0.05"}, "ground_state": {"method": "r²SCAN", "program": "dft", "energy_above_hull_meV_per_atom": 0, "magnetic_order": "none"}, "notes_on_the_results": {"notes": ["Without the coupling, neither edge is a threefold level that lies clear of the other bands, so no split-off energy is given.", "Spins at the valence edge: the band's two branches lie 7.6 meV apart. The edge lies 0.120 Å⁻¹ from Γ, where time reversal makes them meet, and 3.4 meV higher than the band there. Near Γ they part by 2αk, with a linear coefficient α of 0.10 eV Å along [0 0 1] and next to nothing across it. The spins keep mostly to one axis, along [0 0 1]. Their component along it makes up 100% of their squared length, with each direction of k weighted by its splitting squared. Rashba's pattern makes up 0% of the spins' squared length, with the same weights.", "Spins at the conduction edge: the band's two branches lie within 1 meV of each other. Near Γ they have no splitting that is linear in k, or one with a coefficient under 0.05 eV Å."]}, "run_times": {"this_property": ["r²SCAN+SOC single point with band energies (39 atoms, 18 k-points, with a search for the band edges over many further k-points): 93 s on 16 vCPUs (AMD EPYC)."]}}